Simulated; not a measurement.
{"formula": "Sr5(BO3)3Cl", "space_group": "C222_1", "property": "Pockels effect", "method": {"name": "r²SCAN perturbation theory for χ⁽²⁾, the Raman tensors, the Born charges and the vibrations at Γ, in a clamped cell at 0 K and at low optical frequency", "program": "The DFT code, with our own scripts for combining those by Veithen, Gonze and Ghosez's formula", "known_error": "In our tests on ten bulk crystals with gaps over 1.5 eV in r²SCAN, a main entry was typically 16% from the measured one and 0.6 to 1.3 times it, but three or four times off against films of AlN and GaN, and other entries were rougher."}, "notes": ["r is in Voigt's notation, with x, y and z along a, b and c. Symmetry gives the entries that aren't listed, and all change sign in the inverted crystal.", "Each largest value is over all polarisations of the light and directions of the field. The field's sense, which isn't given, is the one that makes r positive, and its parts' signs follow that.", "A field E changes the refractive index n by −n³rE/2.", "The remaining notes are on the crystal's structure and ground state.", "The gap in r²SCAN is typically 20 to 30% too narrow, by our tests."], "values": {"largest_r_pm_per_V": 0.26, "largest_n3r_pm_per_V": 1.3, "largest_n3r_over_the_permittivity_along_the_field_pm_per_V": 0.15, "of_the_largest_r": {"light_polarised": "at θ = 45° from z and φ = 90° from x", "field": "along a", "electrons_part_pm_per_V": 0.25, "ions_part_pm_per_V": 0.01, "clamped_permittivity_along_the_field": 8.87, "vibrations_that_give_most": [{"frequency_cm-1": 194, "part_pm_per_V": -0.18, "kinetic_energy": "55% on O and 42% on Sr"}, {"frequency_cm-1": 83, "part_pm_per_V": 0.12, "kinetic_energy": "67% on Sr and 29% on O"}, {"frequency_cm-1": 168, "part_pm_per_V": 0.11, "kinetic_energy": "61% on O and 27% on Sr"}]}, "r_pm_per_V": {"r41": 0.26, "r52": 0.15, "r63": 0.08}, "electrons_parts_pm_per_V": {"r41": 0.25, "r52": 0.25, "r63": 0.25}, "ions_parts_pm_per_V": {"r41": 0.01, "r52": -0.1, "r63": -0.17}, "refractive_indices_for_light_polarised": {"along a": 1.725, "along b": 1.708, "along c": 1.702}}, "structure": {"cell": {"a": 10.015, "b": 14.205, "c": 7.429}, "sites": [["Sr", "4a", 0.2391, 0, 0], ["Sr", "4b", 0, 0.3655, 0.25], ["Sr", "4b", 0, 0.6378, 0.25], ["Sr", "8c", 0.1333, 0.1284, 0.5633], ["B", "4a", 0.6298, 0, 0], ["B", "8c", 0.1971, 0.212, 0.971], ["O", "4a", 0.4909, 0, 0], ["O", "8c", 0.1178, 0.1471, 0.8852], ["O", "8c", 0.1459, 0.2994, 0.0135], ["O", "8c", 0.1703, 0.3097, 0.5105], ["O", "8c", 0.1957, 0.4997, 0.1624], ["Cl", "4b", 0, 0.0528, 0.25]], "relaxed_in": "r²SCAN", "starting_structure": "a measured one from the Crystallography Open Database"}, "ground_state": {"method": "r²SCAN", "program": "dft", "energy_above_hull_meV_per_atom": 0, "magnetic_order": "none"}, "notes_on_the_results": {"notes": ["The electrons' response keeps r²SCAN's own gap, which is about 4.6 eV on its k-mesh, though a mesh can miss the band edges. The cell is clamped, as above its acoustic resonances, so the part that a piezoelectric strain adds is left out.", "The product n³r is largest for about the same light and field as r.", "The ratio of n³r to the clamped permittivity along the field is largest for about the same light and field as r."]}, "run_times": {"this_property": ["r²SCAN DFPT Raman tensors and χ⁽²⁾ with their ground state (36 atoms, 12 k-points, 3×3×3 k-mesh for the density and further k-points of its own for the field's response): 2.5 min on 16 vCPUs (AMD EPYC).", "r²SCAN DFPT Γ-point phonons, permittivity and Born charges with their ground state (36 atoms, 3×3×3 k-mesh, further k-points of its own for the field's response): 7.0 min on 16 vCPUs (Intel Xeon).", "Together these used 2.5 vCPU-hours."]}}